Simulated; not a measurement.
{"formula": "Cu4TeSe3", "space_group": "Pmn2_1", "property": "Bader charges", "method": {"name": "r²SCAN, with Bader's analysis of the density", "program": "our DFT code", "known_error": "In our tests on over 100 crystals, our DFT code's and VASP's mean charges of an element differed by 0.01 e in the median, and by about 0.3 e at most, in perchlorates, where our DFT code's match a calculation with all the electrons."}, "notes": ["A Bader charge is not an oxidation state: in a salt it's usually smaller, and in an alloy it also counts how the atoms share the space.", "Our own script averages the atoms' charges, and gives any maximum of the density on a bond between two like atoms of a non-metal or metalloid to those atoms.", "Electrons between the atoms, as in an electride, count as an atom's unless the density has a maximum there.", "The values leave out spin–orbit coupling."], "structure": {"cell": {"a": 7.696, "b": 6.584, "c": 6.69}, "sites": [["Cu", "2a", 0, 0.1654, 0], ["Cu", "2a", 0, 0.8101, 0.4765], ["Cu", "4b", 0.2359, 0.6565, 0.9767], ["Te", "2a", 0, 0.1644, 0.6237], ["Se", "2a", 0, 0.8294, 0.1259], ["Se", "4b", 0.2497, 0.3313, 0.1252]], "relaxed_in": "r²SCAN", "starting_structure": "a calculated one from the Alexandria database"}, "values": {"mean_charges_e": {"Cu": 0.42, "Te": -0.12, "Se": -0.53}, "mean_basin_volumes_Å3": {"Cu": 14.7, "Te": 31.9, "Se": 26.3}}, "ground_state": {"method": "r²SCAN", "program": "our DFT code", "energy_above_hull_meV_per_atom": 34, "magnetic_order": "none"}, "run_times": {"this_property": ["Our DFT code, r²SCAN single point with Bader charges (16 atoms, 256 k-points): 45 s on 16 vCPUs (Intel Xeon)."]}}